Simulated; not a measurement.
{"formula": "TaSb3O8", "space_group": "Pc", "property": "piezoelectric response", "method": {"name": "r²SCAN, from the Berry phases and stresses of strained cells, the Born charges and the vibrations at Γ, at 0 K", "program": "dft", "known_error": "In our tests of r²SCAN on three crystals like wurtzite, d₃₃ was 2 to 20% from the measured one, and a soft crystal's coefficients, or those whose electrons' and atoms' parts largely cancel, can be much further off."}, "notes": ["The coefficients are the independent ones of one domain, in Voigt's notation, with x along a and y in the plane of a and b. e is for a held strain, and d for a free crystal. Both change sign in the inverted crystal.", "The values leave out spin–orbit coupling.", "The remaining notes are on the crystal's structure and ground state.", "The gap in r²SCAN is typically 20 to 30% too narrow, by our tests."], "structure": {"cell": {"a": 4.896, "b": 5.506, "c": 12.825, "beta": 112.31}, "sites": [["Ta", "2a", 0, 0.1194, 0], ["Sb", "2a", 0.2938, 0.2239, 0.7512], ["Sb", "2a", 0.5074, 0.381, 0.5032], ["Sb", "2a", 0.7044, 0.2715, 0.2521], ["O", "2a", 0.1712, 0.3921, 0.9554], ["O", "2a", 0.2373, 0.1096, 0.4521], ["O", "2a", 0.3241, 0.0977, 0.1602], ["O", "2a", 0.4965, 0.4011, 0.6617], ["O", "2a", 0.5094, 0.4302, 0.3482], ["O", "2a", 0.6852, 0.0706, 0.8498], ["O", "2a", 0.7634, 0.3321, 0.0568], ["O", "2a", 0.8492, 0.1673, 0.5596]], "relaxed_in": "r²SCAN", "starting_structure": "a calculated one from the Materials Project"}, "values": {"largest_longitudinal_e_C_per_m2": 1.31, "largest_longitudinal_d_pC_per_N": 9.3, "largest_shear_d_pC_per_N": 13.3, "size_of_hydrostatic_d_pC_per_N": 12.3, "largest_longitudinal_g_mV_m_per_N": 34.7, "largest_thickness_coupling_k2_percent": 3.7, "largest_shear_thickness_coupling_k2_percent": 3.8, "largest_clamped_film_e31f_C_per_m2": 1.89, "largest_harvesting_figure_GPa": 6.3, "e_C_per_m2": {"e11": -0.13, "e12": -0.09, "e13": -0.06, "e15": 0.55, "e24": -0.58, "e26": 0.31, "e31": 1.95, "e32": 0.82, "e33": 0.33, "e35": 0.03}, "d_pC_per_N": {"d11": -0.7, "d12": -0.4, "d13": -0.2, "d15": 11.3, "d24": -10.0, "d26": 2.8, "d31": 12.7, "d32": 0.5, "d33": -1.0, "d35": 0.5}, "elastic_constants_GPa": {"C11": 155, "C12": 57.7, "C13": 41.8, "C22": 208, "C23": 23.1, "C33": 216, "C44": 58.0, "C55": 48.7, "C66": 111, "C15": 0.6, "C25": 2.6, "C35": 1.2, "C46": -0.1}}, "ground_state": {"method": "r²SCAN", "program": "dft", "energy_above_hull_meV_per_atom": 0, "magnetic_order": "none"}, "notes_on_the_results": {"notes": ["The longitudinal e is largest in size along (x, y, z) = (−0.81, 0.00, 0.59), at +1.31 C/m². Of that, −0.01 comes from the electrons with the atoms held, and +1.32 from the atoms' shifts.", "A plate's most nearly longitudinal thickness vibration has a coupling k² of up to 3.7%, with the plate's normal along (x, y, z) = (−0.88, 0.00, 0.47). Along it, the static permittivity with the cell held is 29.6, and the stiffness against stretching is 151 GPa. A shear thickness vibration's k² is up to 3.8%, with the normal along (x, y, z) = (1.00, 0.00, 0.01). Its motion is along (x, y, z) = (−0.01, 0.00, 1.00), with an e of 0.55 C/m² in size and a stiffness at zero field of 48.7 GPa. The static permittivity along that normal is 17.9.", "In a film that its substrate holds in the plane, the transverse coefficient e₃₁,f, which is the charge on its faces for a stretch in the plane, is up to 1.89 C/m² in size, with the film's normal along (x, y, z) = (−0.02, 0.00, 1.00). With that normal, e₃₁,f is +1.89 C/m² for a stretch along (x, y, z) = (1.00, 0.00, 0.02), against +0.79 for one across that. Of the +1.89, −0.09 comes from the electrons with the atoms held, and +1.98 from the atoms' shifts. The harvesting figure e₃₁,f²/ε is up to 6.3 GPa, with the normal along (x, y, z) = (−0.02, 0.00, 1.00), where the film's relative permittivity is 64.7.", "In size, the largest longitudinal d is 9.3 pC/N, along (x, y, z) = (−0.83, 0.00, 0.55). The largest voltage coefficient g of a plate with electrodes on its faces, which is d over the free crystal's permittivity, both along its normal, is 34.7 mV m/N, along (x, y, z) = (−0.92, 0.00, 0.38). The largest shear coefficient of any cut is 13.3 pC/N in size, with the field along (x, y, z) = (0.50, 0.31, 0.81), and the shear in a plane that contains the field. The hydrostatic coefficient, which is the polarisation that an equal pressure on all sides gives, is 12.3 pC/N in size.", "The remaining notes are on the crystal's structure and ground state.", "An estimate puts this formula's other structure higher. It rests on a stored DFT result in the DFT code's r²SCAN+D4, shifted by a fit to the scale of the DFT code's r²SCAN. Only the shift depends on a structure that a learned potential relaxed."]}, "run_times": {"this_property": ["r²SCAN DFPT Γ-point phonons, permittivity and Born charges with their ground state (24 atoms, 32 k-points, further k-points of its own for the field's response): 95 s on 16 vCPUs (Intel Xeon).", "r²SCAN single point with Berry-phase polarisation, 9 runs (24 atoms, 75 k-points): 8 to 26 s each on 16 vCPUs, summing to 2.7 min.", "Together these used 68 vCPU-minutes."]}}